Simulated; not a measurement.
{"formula": "TlCoNbSe3", "space_group": "P2_1/m", "property": "magnetic ground state among collinear orders", "method": {"name": "r²SCAN", "program": "dft", "known_error": "On insulators without a U in our tests, it told rightly whether a magnet has a net moment or is an antiferromagnet in 124 of 135, missed measured ordered moments by 0.4 μB on average, and gave an order to 9 of 22 that really have none. Its competing phases and elements may have used any of our builds. Put on one zero, their energies agreed within 0.13 meV per atom in nine of ten, but about one magnetic run in fifty ended in another state."}, "notes": ["The moments are spins alone, and a site's is that within a sphere whose radius is about 0.4 of its atom's shortest bond.", "A label such as Se2 counts that element's sites, in the structure's order.", "The values with spin–orbit coupling rest on a further run, with no atom moved and the spins started along c. All the others leave it out.", "r²SCAN's large moments can open a gap in a chalcogenide or pnictide of Fe, Co or Ni that is really a metal, as FeSe is, though a real gap may also be over twice as wide.", "r²SCAN puts the magnetic metals Cr, Fe and Co too low in energy beside many of their compounds, so this crystal's energy above the hull may be too high."], "caution": "Some of these results are doubtful; see the notes after them.", "values": {"magnetic_order": "antiferromagnetic", "kind_of_order_is_decided_in_this_method": true, "net_moment_μB_per_formula_unit": 0.0, "site_moments_μB": {"Co": [1.66, -1.66], "Nb": [0.46, -0.46], "Se2": [0.07, -0.07]}, "with_spin_orbit": {"sizes_of_spin_moments_μB": {"Co": 1.66, "Nb": 0.46}}, "without_it_on_the_same_k_points": {"sizes_of_spin_moments_μB": {"Co": 1.66, "Nb": 0.47}}, "list_of_orders": [{"order": "the ground state's order (spins opposed in none of the Co–Co pairs at 2.72 Å, all at 8.19 Å and all at 8.31 Å)", "energy_meV_per_magnetic_atom": -2.2}, {"order": "spins opposed in none of the Co–Co pairs at 2.72 Å, none at 8.19 Å and all at 8.31 Å", "energy_meV_per_magnetic_atom": -1.5}, {"order": "spins opposed in none of the Co–Co pairs at 2.72 Å, all at 8.19 Å and none at 8.31 Å", "energy_meV_per_magnetic_atom": -1.3}, {"order": "parallel spins on Co with Nb opposed", "energy_meV_per_magnetic_atom": 0}, {"order": "spins opposed in all of the Co–Co pairs at 2.72 Å, all at 8.19 Å and none at 8.31 Å", "energy_meV_per_magnetic_atom": 97}]}, "structure": {"cell": {"a": 8.306, "b": 3.645, "c": 9.956, "beta": 112.2}, "sites": [["Tl", "2e", 0.0119, 0.25, 0.211], ["Co", "2e", 0.4756, 0.25, 0.8928], ["Nb", "2e", 0.531, 0.25, 0.3186], ["Se", "2e", 0.2414, 0.25, 0.6642], ["Se", "2e", 0.319, 0.25, 0.0567], ["Se", "2e", 0.669, 0.25, 0.6164]], "relaxed_in": "r²SCAN", "starting_structure": "a calculated one from the Alexandria database"}, "ground_state": {"method": "r²SCAN", "program": "dft", "energy_above_hull_meV_per_atom": 20}, "notes_on_the_results": {"notes": ["By their coarse meshes of k-points, the list's energies can be several meV off.", "Spins are parallel out to 7.29 Å, and opposed in all of the Co–Co pairs at 8.19 Å and in all at 8.31 Å. The spins form (101) layers 1.3 to 3.7 Å apart, two up and two down.", "This is the lowest state found from 18 collinear starts. The list's distances and energies, per Co, are from rougher runs with fewer k-points, on the structure relaxed from parallel spins. With the two compared states relaxed and with the full k-points, this state lies 2.4 meV per Co below the state whose large Co spins are parallel. The list leaves out further states, from +20 up.", "The ground state's band edges weren't searched for again with spin–orbit coupling, so its gap with that may be too wide."]}}